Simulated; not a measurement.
{"formula": "Al2S3", "space_group": "Cc", "property": "lattice thermal conductivity", "of": {"temperature_K": 300}, "method": {"name": "the phonons' Boltzmann equation with three-phonon, four-phonon and isotope scattering, and wave-like tunnelling between branches, on forces from r²SCAN", "program": "The DFT code, phono3py 4.13 and FourPhonon 1.3, with our own scripts for the force constants", "known_error": "In our test of r²SCAN near 300 K on 44 crystals that are bonded in three dimensions, it lay typically 13% above single crystals' measured values and 50% above polycrystals', and one in ten was off by a factor of 2."}, "notes": ["The conductivity is a mean over directions, for the perfect lattice as it is at 0 K, whether or not that survives to this temperature.", "The force constants were fitted to the forces in 142 randomly displaced supercells, with Born charges found by perturbation theory with r²SCAN.", "The strongest bonds set the cubic forces' share, which says little of a loosely held atom.", "The carriers' medians are weighted by the heat that each mode carries, and that of the free path needn't be the product of the other two. These medians follow whichever modes still carry the heat, so more scattering can raise them.", "Branches are counted from the lowest at each wavevector.", "The phonons' mesh has 990 wavevectors, and a listed mode's share of the heat is that of all its equivalent wavevectors together. The modes nearest Γ also stand for the longer waves that the mesh misses, so their shares, and those of the lowest frequencies, depend on the mesh.", "Tunnelling between branches is in the conductivity, and is left out of the shares of the heat and of the medians.", "The grains' walls are taken to scatter every phonon. The values by axis within one grain include tunnelling.", "An element's sites are numbered in the order in which the structure lists them.", "Wavevectors q are in the reciprocal axes of the conventional cell.", "The remaining notes are on the crystal's structure and ground state.", "The gap in r²SCAN is typically 20 to 30% too narrow, by our tests."], "values": {"conductivity_W_per_m_K": 9.6, "conductivity_by_axis_W_per_m_K": {"a": 9.9, "b": 7.6, "c": 13}, "principal_conductivities_W_per_m_K": [7.6, 8.4, 13], "isotopically_pure_conductivity_W_per_m_K": 9.7, "conductivity_in_100_nm_grains_W_per_m_K": 5.3, "conductivity_by_axis_within_one_100_nm_grain_W_per_m_K": {"a": 5.4, "b": 4.2, "c": 7.2}, "frequency_below_which_heat_is_carried_in_100_nm_grains_cm-1": {"50%": 79, "90%": 188}, "percent_of_heat_by_the_lowest_three_branches_in_100_nm_grains": 64, "lattice_thermal_diffusivity_mm2_per_s": 6.1, "isochoric_heat_capacity_MJ_per_m3_K": 1.58, "heat_carriers": {"median_free_path_nm": 80, "median_speed_km_per_s": 2.9, "median_lifetime_ps": 24, "percent_of_heat_capacity_that_carries_half_the_heat": 1.2}, "frequency_below_which_heat_is_carried_cm-1": {"50%": 59, "90%": 150}, "percent_of_heat_by_frequency_cm-1": {"0 to 40": 29, "40 to 60": 23, "60 to 80": 19, "80 to 100": 8, "100 to 120": 6, "120 to 140": 3, "140 to 160": 3, "160 to 180": 2, "180 to 200": 2, "over 200": 5}, "percent_of_heat_by_branch": {"1": 32, "2": 27, "3": 20, "4": 4, "5": 2, "6": 2, "7 to 30": 13}, "modes_that_carry_the_most_heat": [{"branch": 3, "at": "q = (1/5, 0, −1/9)", "equivalent_wavevectors": 2, "frequency_cm-1": 37, "speed_km_per_s": 5.8, "lifetime_ps": 70, "percent_of_heat": 1.9}, {"branch": 1, "at": "q = (0, 0, 1/9)", "equivalent_wavevectors": 2, "frequency_cm-1": 21, "speed_km_per_s": 3.5, "lifetime_ps": 170, "percent_of_heat": 1.6}, {"branch": 3, "at": "q = (1/5, 1/11, −1/9)", "equivalent_wavevectors": 4, "frequency_cm-1": 44, "speed_km_per_s": 5.5, "lifetime_ps": 42, "percent_of_heat": 1.6}, {"branch": 1, "at": "q = (1/5, 0, −1/9)", "equivalent_wavevectors": 2, "frequency_cm-1": 22, "speed_km_per_s": 3.4, "lifetime_ps": 170, "percent_of_heat": 1.6}, {"branch": 3, "at": "q = (0, 1/11, 0)", "equivalent_wavevectors": 2, "frequency_cm-1": 24, "speed_km_per_s": 5.1, "lifetime_ps": 100, "percent_of_heat": 1.5}, {"branch": 1, "at": "q = (1/5, 1/11, −1/9)", "equivalent_wavevectors": 4, "frequency_cm-1": 25, "speed_km_per_s": 3.2, "lifetime_ps": 110, "percent_of_heat": 1.5}, {"branch": 3, "at": "q = (0, 1/11, 1/9)", "equivalent_wavevectors": 4, "frequency_cm-1": 47, "speed_km_per_s": 6.0, "lifetime_ps": 32, "percent_of_heat": 1.4}, {"branch": 2, "at": "q = (1/5, 1/11, 0)", "equivalent_wavevectors": 4, "frequency_cm-1": 30, "speed_km_per_s": 3.5, "lifetime_ps": 92, "percent_of_heat": 1.4}], "heat_capacity_weighted_anharmonic_linewidth_percent_of_frequency": 0.84, "cubic_forces_at_classical_thermal_displacements_percent_of_harmonic": 17, "four_phonon_percent_of_heat_carrying_phonons_scattering": 12, "tunnelling_percent_of_conductivity": 1}, "structure": {"cell": {"a": 11.287, "b": 6.474, "c": 7.038, "beta": 121.57}, "sites": [["Al", "4a", 0, 0.0671, 0], ["Al", "4a", 0.1579, 0.4034, 0.4863], ["S", "4a", 0.0346, 0.4103, 0.1039], ["S", "4a", 0.1972, 0.0916, 0.6218], ["S", "4a", 0.3637, 0.423, 0.1167]], "relaxed_in": "r²SCAN", "starting_structure": "a calculated one from the Materials Project"}, "ground_state": {"method": "r²SCAN", "program": "dft", "energy_above_hull_meV_per_atom": 0, "magnetic_order": "none"}, "notes_on_the_results": {"notes": ["The direction of the lowest principal value lies along b.", "The conductivity would be 15% higher without four-phonon scattering, and 1% lower in the relaxation-time approximation.", "Our own correction for the longest sound waves, which phono3py's mesh samples poorly, gives 12% of the conductivity.", "By the fitted force constants, the lowest optical mode at Γ is 87 cm⁻¹, with 86% of its kinetic energy on S (70% on S2 and 14% on S1) and 14% on Al; and the lowest mode of the waves that double the cell, at q = (1/2, 1/2, 0), is 61 cm⁻¹, with 64% of its kinetic energy on S (29% on S3 and 18% on S1) and 36% on Al (18% on Al1 and 18% on Al2). A mode can be low because its atoms are heavy, so these shares needn't show which atom is held most loosely.", "A separate calculation of its harmonic spectrum, by frozen waves, found no imaginary mode at its own wavevectors."]}, "run_times": {"this_property": ["Drawing of randomly displaced supercells: 2 s on 4 vCPUs (AMD EPYC).", "r²SCAN single point, 112 runs: from 4 s (50 atoms, 6 k-points) to 19 s (50 atoms, 12 k-points) on 16 vCPUs, summing to 14 min.", "r²SCAN single point, 34 runs (30 atoms): from 11 s (9 k-points) to 17 s (12 k-points) on 4 vCPUs (Intel Xeon), summing to 7.8 min.", "r²SCAN DFPT permittivity and Born charges with their ground state (10 atoms, 48 k-points, further k-points of its own for the field's response): 16 s on 16 vCPUs (Intel Xeon).", "phono3py and FourPhonon, phonon Boltzmann transport with three-phonon scattering and randomly sampled four-phonon processes, after a fit of force constants to given forces (10 atoms, 990 three-phonon q-points): 5.5 min on 16 vCPUs (AMD EPYC).", "Together these used 5.8 vCPU-hours."]}}